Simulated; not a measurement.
{"material": "amorphous Ga₁₄Se₆₄Te₂₂", "nominal_atomic_percent": {"Ga": 14.0, "Se": 64.0, "Te": 22.0}, "how_its_cells_were_made": "A learned potential (a NEP) cooled 6 melts of about 100 atoms (starting temperature 1200 K) at 0.7 K/ps, under 0.3 GPa, and another, PET-MAD, annealed them. VASP, in r²SCAN+rVV10 without spin, then relaxed each glass's atoms and volume at 0 K. The melts were cooled under a load, which was chosen to bring six trial glasses near their measured densities. So fast a quench leaves more disorder than a real glass has, and the composition may really crystallise or unmix.", "cell": "Number 1 of 6. One cell's values scatter about the glass's.", "atoms_in_the_cell": {"Ga": 14, "Se": 64, "Te": 22}, "structure": {"method": "A learned potential's quench, last relaxed in r²SCAN+rVV10 by our DFT code.", "cubic_cell_side_angstrom": 14.513, "positions_angstrom": {"Ga": [[3.94, 2.84, 11.99], [11.24, 7.13, 10.75], [9.73, 3.04, 14.48], [6.94, 14.36, 6.65], [7.45, 11.65, 4.05], [9.09, 9.98, 10.39], [10.62, 14.26, 0.07], [13.49, 9.54, 12.84], [5.76, 14.48, 3.23], [6.38, 2.49, 0.56], [2.84, 1.32, 1.0], [6.52, 10.45, 7.42], [10.97, 11.22, 2.54], [10.18, 10.46, 13.83]], "Se": [[14.39, 2.47, 6.54], [12.39, 12.77, 1.06], [9.63, 5.41, 6.05], [4.81, 6.09, 9.79], [4.43, 11.47, 7.87], [9.65, 3.39, 4.91], [9.02, 12.39, 10.2], [3.15, 6.58, 1.29], [10.27, 1.48, 1.61], [1.0, 13.46, 7.71], [0.85, 3.86, 1.61], [5.07, 8.15, 13.06], [0.3, 10.61, 3.98], [7.89, 9.35, 3.57], [11.53, 2.07, 5.51], [10.63, 9.25, 1.31], [2.17, 0.81, 4.88], [0.49, 1.62, 0.96], [5.66, 4.48, 11.33], [8.77, 12.53, 0.0], [13.0, 7.25, 12.36], [2.67, 8.29, 6.52], [6.26, 0.14, 0.9], [1.35, 12.09, 11.52], [3.52, 13.87, 14.32], [14.15, 9.47, 0.75], [7.95, 1.01, 8.53], [4.09, 3.11, 14.45], [8.0, 12.12, 6.41], [11.42, 0.49, 12.39], [4.46, 5.55, 6.55], [7.99, 5.05, 7.78], [5.16, 12.24, 3.71], [4.85, 6.99, 2.98], [4.7, 0.68, 11.22], [11.52, 5.09, 9.35], [11.19, 9.16, 9.44], [9.95, 5.34, 0.77], [6.3, 3.97, 6.62], [4.37, 6.03, 13.9], [2.67, 6.64, 10.56], [12.95, 13.97, 3.11], [11.64, 4.91, 2.66], [7.71, 13.02, 12.05], [0.12, 7.01, 3.14], [13.71, 11.98, 8.11], [1.16, 0.39, 9.53], [9.18, 6.39, 11.84], [6.93, 3.58, 2.64], [7.44, 0.91, 4.59], [3.75, 5.27, 4.35], [1.04, 9.78, 11.63], [11.82, 11.08, 4.78], [9.12, 12.77, 2.64], [8.69, 9.09, 12.56], [12.02, 11.43, 12.66], [11.49, 2.84, 12.64], [0.02, 5.11, 14.28], [2.25, 2.65, 6.45], [7.79, 2.73, 13.18], [1.57, 3.17, 11.88], [4.64, 0.16, 7.34], [3.78, 1.56, 3.3], [7.25, 8.99, 9.19]], "Te": [[5.3, 11.42, 0.41], [5.58, 11.47, 12.17], [2.61, 9.88, 3.23], [2.16, 9.74, 0.43], [5.54, 1.79, 9.06], [7.49, 5.89, 1.89], [6.81, 8.37, 5.66], [0.05, 8.55, 6.47], [13.87, 2.2, 9.03], [12.92, 6.6, 1.2], [1.25, 4.62, 9.77], [14.14, 4.86, 4.41], [10.53, 14.32, 6.31], [11.7, 13.44, 8.63], [3.45, 9.29, 8.71], [6.25, 8.81, 0.76], [13.95, 5.97, 7.04], [9.48, 8.59, 7.18], [1.25, 12.69, 14.04], [0.77, 13.02, 3.11], [11.49, 8.58, 5.2], [9.74, 4.02, 10.78]]}}, "density": {"method": "The volume that VASP's r²SCAN+rVV10 gave after the learned potential's quench.", "known_error": "It was about 4% under the measured density in 32 chalcogenide glasses and films.", "g_per_cm3": 4.8}, "thermal_conductivity": {"method": "Calculated by the harmonic theory of Allen and Feldman, in r²SCAN+rVV10 without spin, by our plane-wave PAW DFT code. That relaxed the cell's atoms again at its volume, to 0.003 eV/Å, and found its force constants by perturbation theory, at 420 eV and Γ. They were interpolated to 4×4×4 wavevectors. The long-ranged forces of the Born charges are left out in this cell, where the filled and empty levels at that k-point, which may be a defect's, lie within 0.5 eV, and the levels there are smeared by 0.05 eV. A mode's diffusivity sums its couplings to the others by the heat flux, and we gave that sum's delta function a Gaussian's standard deviation of 0.34 meV, which is four spacings of the lower half of the modes. The modes have Bose–Einstein statistics, and the structure is frozen at every temperature. Anharmonicity, the long free paths of sound waves, any electrons' heat and a film's interfaces are left out.", "known_error": "It usually reads low, and it failed its check on changes. For about 35 chalcogenide glasses and films at room temperature, it gave a median of about 0.75 of the measured value, and 0.6 to 1.15 for eight in ten. Most bulk selenides read about 0.7, as did Ge₂Sb₂Te₅, the best-measured film, while one laboratory's films and two Te-rich glasses mostly read high. It followed the changes among bulk Ge–Ga–Se glasses, but among like tellurides it did worse than assuming none. Other temperatures are unchecked, and many such glasses soften or crystallise below 600 K.", "at_300_k_w_per_m_k": 0.15, "along_x_y_and_z_at_300_k_w_per_m_k": [0.144, 0.161, 0.143], "by_temperature_w_per_m_k": {"100 K": 0.139, "150 K": 0.145, "200 K": 0.148, "250 K": 0.149, "300 K": 0.15, "400 K": 0.15, "500 K": 0.151, "600 K": 0.151}}, "run_times": ["r²SCAN+rVV10 relaxation, perturbation theory and Allen–Feldman sums in our DFT code (100 atoms): 4,123 s on 16 vCPUs (AMD EPYC)."]}